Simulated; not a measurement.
{"formula": "Sc5Mg2Rh2Pt", "space_group": "P4/mbm", "property": "orbital make-up of the electronic states", "method": {"name": "r²SCAN, with Löwdin's projections of the states", "program": "our DFT code", "known_error": "In our tests on 61 crystals, our DFT code and VASP agreed within 0.05 eV on a centre and 1 point on a share nine times in ten, but another choice of orbitals often changes a share by 10 to 60% of itself, and typically moves a centre by 0.1 eV, or by 0.3 for an early metal's d and 0.7 for a metal's p."}, "notes": ["Our DFT code projects the states on free atoms' orbitals, made orthogonal by Löwdin's method, and our own script averages over energy, so counts and shares are approximate.", "A shell's centre is the mean energy of the middle 80% of its filled states, over all its element's atoms, and its marks are the means around their 10% and 90% points. Its count includes its share of the bonds, so a formally empty shell has one too.", "Energies are from the Fermi level, and states are counted down to −12 eV, or −17 for Sc 3d. A shell may have gaps between its marks, so its centre is a mean and needn't be a level. Weight in a distant band can pull a mark far out, and the centre too.", "Densities of states are of both spins, and are converged to about 5%, except beside narrow peaks and in dips. Those at the Fermi level are averaged over about 0.1 eV, so beside a steep edge they take in its tail.", "The rest of the states lies in shells that aren't named, such as most elements' outer s, or in no orbital, as between the atoms. Most metals' empty p shells aren't projected on, so their neighbours' counts and shares take in part of that weight.", "The d shell of Sc is wide enough to take in part of the neighbours' states, so its weight in the filled states and at the Fermi level can be too high.", "These states are calculated without spin–orbit coupling, which would split Pt 5d."], "structure": {"cell": {"a": 11.044, "c": 3.342}, "sites": [["Sc", "2c", 0, 0.5, 0.5], ["Sc", "8j", 0.0665, 0.1965, 0.5], ["Mg", "4g", 0.1765, 0.6765, 0], ["Rh", "4g", 0.367, 0.867, 0], ["Pt", "2a", 0, 0, 0]], "relaxed_in": "r²SCAN", "starting_structure": "a calculated one from the Alexandria database"}, "values": {"filled_shells": {"Sc 3d": {"electrons_per_atom": 1.9, "centre_eV": -1.95, "lower_mark_eV": -4.0, "upper_mark_eV": -0.2}, "Rh 4d": {"electrons_per_atom": 8.5, "centre_eV": -2.79, "lower_mark_eV": -3.6, "upper_mark_eV": -1.8}, "Pt 5d": {"electrons_per_atom": 9.0, "centre_eV": -3.82, "lower_mark_eV": -4.5, "upper_mark_eV": -2.6}}, "states_at_the_fermi_level_per_eV_per_atom": 0.88, "mean_states_per_eV_per_atom_in_ranges_from_the_fermi_level": {"−1.5 to 0 eV": 0.58, "−0.3 to 0 eV": 0.82, "0 to 0.3 eV": 0.83, "0 to 1.5 eV": 0.82}, "shares_at_the_fermi_level_percent": {"Sc 3d": 60, "Rh 4d": 6, "Pt 5d": 3, "the rest": 32}, "states_at_the_fermi_level_per_eV_per_atom_of_its_element": {"Sc 3d": 1.04, "Rh 4d": 0.27, "Pt 5d": 0.23}}, "ground_state": {"method": "r²SCAN", "program": "our DFT code", "energy_above_hull_meV_per_atom": 69, "magnetic_order": "none"}, "notes_on_the_results": {"notes": ["Within 1.5 eV of the Fermi level the density of states, per eV and atom and averaged over about 0.1 eV, is highest (1.45) at +1.15 eV. It stays above half of that from +0.98 to +1.38 eV. Within 1.5 eV of the Fermi level it is lowest (0.44) at −0.90 eV."]}, "run_times": {"this_property": ["Our DFT code, r²SCAN single point with density of states (20 atoms, 176 k-points, 720-point k-mesh for the density of states): 56 s on 16 vCPUs (Intel Xeon)."]}}